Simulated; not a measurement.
{"formula": "GeO2", "space_group": "Pna2_1", "property": "refractive index and optical absorption", "method": {"name": "r²SCAN by independent particles, moved to HSE06's gap, without excitons, local fields, phonons or spin–orbit coupling", "program": "dft", "known_error": "In our tests on 54 crystals with direct gaps over 1.2 eV, it missed the refractive index measured below the gap by 3% on average, while Abbe numbers were about a quarter too high, and absorption near the edge was often only half the measured."}, "notes": ["The remaining notes are on the crystal's structure and ground state.", "The gap in r²SCAN is typically 20 to 30% too narrow, by our tests."], "values": {"refractive_index_at_long_wavelengths": 1.61, "electronic_permittivity": 2.6, "refractive_index_at_589_nm": 1.63, "refractive_index_at_589_nm_by_polarisation": {"along a": 1.62, "along b": 1.64, "along c": 1.62}, "birefringence_at_long_wavelengths": 0.02, "birefringence_at_589_nm": 0.02, "abbe_number": 52, "onset_of_direct_absorption_at_1_per_μm_eV": 6.03, "onset_above_band_gap_eV": 0.37, "onset_of_direct_absorption_at_10_per_μm_eV": 6.42, "direct_absorption_at_589_nm_per_μm": 0, "efficiency_of_an_ideal_solar_cell_0.5_μm_thick_by_direct_absorption_percent": 0.0}, "measured": ["Measured on GeO2 (P42/mnm): electronic permittivity 4.1 (in the basal plane).", "Measured on GeO2 (P42/mnm): electronic permittivity 4.4 (along c).", "Measured on GeO2 (quartz, P3121): refractive index 1.735.", "Measured on GeO2 (α-quartz type, P3121): refractive index 1.695 (in the basal plane).", "Measured on GeO2 (α-quartz type, P3121): refractive index 1.735 (along c).", "Measured on GeO2 (amorphous): refractive index 1.6.", "Measured on GeO2 (P3221): refractive index 1.695 (single crystal, at 589 nm, in the basal plane, polarizing microscope).", "Measured on GeO2 (hexagonal, P3121): size of the birefringence 0.04."], "structure": {"cell": {"a": 5.147, "b": 7.116, "c": 5.051}, "sites": [["Ge", "4a", 0.0668, 0.1247, 0], ["O", "4a", 0.0287, 0.08, 0.3379], ["O", "4a", 0.1111, 0.674, 0.4196]], "relaxed_in": "r²SCAN", "starting_structure": "a calculated one from the Alexandria database"}, "ground_state": {"method": "r²SCAN", "program": "dft", "energy_above_hull_meV_per_atom": 73, "magnetic_order": "none"}, "notes_on_the_results": {"notes": ["Every transition is moved up by 1.26 eV, which makes the least direct gap 5.78 eV, as in HSE06. The band gap in HSE06 is 5.66 eV, and without phonons nothing is absorbed between the two.", "The transition across r²SCAN's least direct gap, at Γ, is forbidden or nearly so: its Kane energy 2|p|²/m is under 0.01 eV. The first transition at that point whose mean Kane energy is 1 eV or more lies 0.20 eV higher.", "Some polarisation reaches 1 per μm at 6.00 eV, and at 6.17 eV all of them do, a spread of 0.17 eV. By axis, it is first reached at 6.00 eV along a, 6.17 eV along b and 6.00 eV along c.", "Up to 13 eV, the mean ε₂, smoothed, has peaks of 2.2 at 8.3 eV and 3.5 at 12.1 eV.", "The onsets share the error of HSE06's gap. In our tests on crystals other than halides to which it gave 4 to 6 eV, HSE06 missed 14 measured band gaps by 0.4 eV on average, nearly always too narrow, and 28 edges of absorption by as much, either way.", "The remaining notes are on the crystal's structure and ground state.", "The crystal lies 73 meV per atom above another structure of this formula, one from the Materials Project in space group P4_2/mnm."]}, "run_times": {"this_property": ["HSE06 single point with band energies (12 atoms, 36 k-points, bands at 7 k-points): 25 s on 16 vCPUs (AMD EPYC).", "r²SCAN single point with independent-particle optics, 2 runs (12 atoms, 96 k-points): 19 s (1 k-point for the optics, 25 empty bands) and 5.7 min (39 empty bands) on 4 vCPUs (AMD EPYC).", "Together these used 31 vCPU-minutes."]}}